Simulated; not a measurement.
{"formula": "Cs3Y2Br9", "space_group": "R-3c", "property": "surface energy and band edges", "of": {"face": "(1 1 -2 0)", "termination": "2 Br, with 2 Cs at 0.11 Å beneath it as cut"}, "method": {"name": "r²SCAN+rVV10 on a slab, with HSE06 for the band edges that are marked so", "program": "dft", "known_error": "In our tests on ten faces, ionisation energies were on average 0.4 eV off in HSE06 and 0.8 in r²SCAN, and up to 1.1 and 1.7 too low (MgO), and seven faces' affinities 0.3 and 0.4 eV off on average, and up to 0.9 and 1.2; the surface energy is untested."}, "notes": ["The cut breaks 16.1 Cs–Br (3.82 to 3.96 Å) bonds per nm², for the two new faces together.", "The slab is bare and stoichiometric. A learned potential (PET-OMat) chose its cut and starting positions, from which r²SCAN+rVV10 relaxed it, with its middle held. A reconstruction may have been missed.", "The remaining notes are on the crystal's structure and ground state.", "The gap of a halide in r²SCAN+rVV10 is typically 25 to 35% too narrow, by our tests."], "values": {"surface_energy_J_per_m2": 0.18, "ionisation_energy_eV": 6.29, "electron_affinity_eV": 1.94, "ionisation_energy_hse06_eV": 6.74, "electron_affinity_hse06_eV": 1.65, "gap_at_face_eV": 4.35, "tensile_surface_stress_averaged_over_directions_N_per_m": -0.1, "outer_atoms_move_out_from_slab_middle_A": {"Br": -0.02}}, "structure": {"cell": {"a": 13.521, "c": 19.125}, "sites": [["Cs", "18e", 0.3379, 0, 0.25], ["Y", "12c", 0, 0, 0.149], ["Br", "18e", 0.8408, 0, 0.25], ["Br", "36f", 0.0064, 0.1805, 0.4157]], "relaxed_in": "r²SCAN+rVV10", "starting_structure": "a measured one from the Crystallography Open Database", "slab": {"atoms": 84, "thickness_A": 20.3, "surface_cell": {"a": 10.08, "b": 14.95, "gamma": 82.2}}}, "ground_state": {"method": "r²SCAN+rVV10", "program": "dft", "energy_above_hull_meV_per_atom": 0, "magnetic_order": "none"}, "run_times": {"this_property": ["The learned potential PET-OMat, first guess at the structure, which DFT may not use (28 atoms): 8 s on 4 vCPUs (AMD EPYC).", "The learned potential PET-OMat, screening and relaxations of candidate slabs, 3 runs (at most 128 atoms): from 97 s (1 face) to 8.9 min (13 faces) on 16 vCPUs, summing to 12 min.", "r²SCAN+rVV10 relaxation in a fixed cell, 6 runs (4 k-points, cell with vacuum): from 42 s (56 atoms, 5 steps) to 71 s (84 atoms, 4 steps) on 16 vCPUs (AMD EPYC), summing to 6.3 min.", "r²SCAN+rVV10 single point, 9 runs (cell with vacuum): from 16 s (56 atoms, 2 k-points) to 57 s (84 atoms, 4 k-points) on 16 vCPUs (AMD EPYC), summing to 4.9 min.", "r²SCAN+rVV10 single point, 3 runs (28 atoms): from 23 s (12 k-points) to 32 s (16 k-points) on 4 vCPUs (AMD EPYC), summing to 84 s.", "r²SCAN+rVV10 single point with band energies, 3 runs (84 atoms, 4 k-points, cell with vacuum): from 1.7 min to 1.9 min (both of those: bands at 14 k-points) on 16 vCPUs (AMD EPYC), summing to 5.4 min.", "r²SCAN+rVV10 single point with band energies, 2 runs (28 atoms, bands at 1 k-point): 14 s (9 k-points) and 16 s (2×2×2 k-mesh) on 4 vCPUs (AMD EPYC).", "HSE06 single point (28 atoms, 9 k-points): 18 s on 32 vCPUs (AMD EPYC).", "HSE06 single point, 3 runs (56 atoms, cell with vacuum): from 1.7 min (2 k-points) to 3.0 min (4 k-points) on 16 vCPUs (AMD EPYC), summing to 6.4 min.", "Together these used 9.7 vCPU-hours.", "These runs were for 3 cuts of its faces together."]}}